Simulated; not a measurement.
{"material": "amorphous Zr₉₀Ge₅Hf₅ oxide", "nominal_atomic_percent": {"Ge": 1.67, "Hf": 1.67, "O": 66.67, "Zr": 30.0}, "how_its_cells_were_made": "The learned potential PET-MAD-S 1.6 cooled 6 melts of about 100 atoms (starting temperature 3700 to 4100 K) at 81 to 250 K/ps, with its pressure corrected to DFT's, to 45% of their starting temperature, and then to 300 K in a few ps. VASP, in r²SCAN+rVV10 without spin, then relaxed each glass's atoms and volume at 0 K. Springs kept the hot anions from pairing. So fast a quench leaves more disorder than a real glass has, and the composition may really crystallise or unmix.", "cell": "Number 3 of 6. One cell's values scatter about the glass's.", "atoms_in_the_cell": {"Ge": 2, "Hf": 1, "O": 66, "Zr": 30}, "structure": {"method": "A learned potential's quench, last relaxed in r²SCAN+rVV10 by our DFT code.", "cubic_cell_side_angstrom": 10.531, "positions_angstrom": {"Ge": [[1.84, 8.75, 8.09], [5.62, 0.44, 8.77]], "Hf": [[6.38, 6.8, 9.17]], "O": [[8.45, 8.59, 6.81], [4.05, 8.5, 5.03], [4.57, 2.09, 1.0], [1.97, 3.21, 8.69], [5.69, 10.35, 4.38], [3.42, 4.9, 7.05], [4.33, 4.17, 9.64], [4.33, 1.7, 8.82], [9.16, 2.71, 9.59], [9.35, 6.06, 5.65], [3.94, 7.14, 2.5], [5.18, 9.61, 9.81], [4.96, 9.5, 1.87], [0.25, 8.33, 7.46], [2.03, 9.89, 4.29], [2.28, 10.15, 7.13], [1.8, 8.41, 1.56], [7.4, 1.42, 6.08], [9.95, 0.37, 8.08], [9.13, 10.35, 0.11], [2.35, 7.16, 7.49], [9.45, 4.78, 3.23], [5.37, 4.49, 1.68], [2.36, 0.65, 1.51], [6.03, 2.42, 3.45], [5.4, 6.2, 5.04], [0.32, 7.83, 4.35], [7.34, 0.02, 8.19], [1.48, 5.81, 2.39], [1.38, 3.0, 3.81], [6.69, 2.91, 8.56], [7.73, 3.36, 1.39], [7.29, 7.94, 4.76], [5.66, 7.29, 0.51], [9.47, 7.18, 1.82], [1.41, 0.89, 9.67], [7.37, 5.23, 10.23], [9.37, 2.34, 3.96], [7.62, 8.34, 9.78], [4.81, 3.37, 5.63], [10.45, 10.06, 2.53], [2.23, 3.74, 0.95], [7.45, 4.41, 5.12], [8.51, 10.13, 4.59], [3.66, 4.46, 3.6], [0.9, 4.65, 5.95], [10.26, 2.23, 6.51], [4.33, 6.92, 8.82], [6.65, 1.14, 10.35], [10.0, 4.94, 0.62], [5.97, 5.4, 7.5], [3.47, 1.33, 3.86], [7.39, 8.6, 2.32], [8.29, 6.44, 8.18], [7.42, 0.65, 2.11], [0.11, 2.01, 1.56], [6.05, 7.89, 7.12], [0.58, 5.73, 9.08], [2.44, 9.07, 9.67], [2.46, 6.49, 5.06], [8.8, 3.96, 7.31], [6.77, 6.09, 2.97], [2.59, 1.93, 6.17], [2.7, 6.38, 0.14], [5.11, 0.0, 7.03], [0.03, 8.36, 10.04]], "Zr": [[2.31, 7.92, 3.64], [0.61, 6.76, 0.63], [8.8, 1.7, 0.81], [3.91, 8.21, 0.36], [5.77, 4.39, 3.93], [7.44, 6.38, 6.19], [9.18, 4.83, 9.07], [2.72, 3.8, 5.26], [8.21, 5.5, 1.76], [5.77, 7.9, 3.4], [0.76, 10.01, 0.53], [2.86, 2.16, 10.35], [3.52, 5.19, 1.71], [9.19, 8.67, 3.42], [2.6, 5.27, 8.88], [3.7, 0.06, 5.51], [6.08, 3.27, 0.12], [0.48, 3.98, 2.25], [9.12, 9.09, 8.58], [4.93, 0.93, 2.61], [8.52, 1.87, 7.74], [6.9, 9.61, 0.65], [6.95, 9.7, 6.14], [5.09, 3.57, 7.59], [1.21, 1.5, 7.64], [0.65, 6.72, 6.06], [1.37, 0.99, 3.22], [4.3, 6.89, 6.59], [9.54, 3.93, 5.32], [7.71, 1.39, 4.07]]}}, "density": {"method": "The volume that VASP's r²SCAN+rVV10 gave after the learned potential's quench.", "known_error": "It was 4% from the measured density (root mean square) in 45 oxide glasses and dense films.", "g_per_cm3": 5.85}, "thermal_conductivity": {"method": "Calculated by the harmonic theory of Allen and Feldman, in r²SCAN+rVV10 without spin, by our plane-wave PAW DFT code. That relaxed the cell's atoms again at its volume, to 0.003 eV/Å, and found its force constants by perturbation theory, at 500 eV and Γ. They were interpolated to 4×4×4 wavevectors, with the long-ranged forces of the Born charges. A mode's diffusivity sums its couplings to the others by the heat flux, and we gave that sum's delta function a Gaussian's standard deviation of 1.1 meV, which is four spacings of the lower half of the modes. The modes have Bose–Einstein statistics, and the structure is frozen at every temperature. Anharmonicity, the long free paths of sound waves, any electrons' heat and a film's interfaces are left out.", "known_error": "It usually reads low, and it failed its check on films. For about 55 bulk oxide glasses at room temperature, it gave a median 0.8 of the measured value, and 0.65 to 1.1 for eight in ten. About a quarter of those were measured as diffusivities, which we multiplied by our own heat capacities. For 19 oxide and nitride films the median was 0.8 too, but that range was 0.5 to 1.6, and it predicted the changes between one laboratory's films no better than assuming none. In–Zn and In–Ga–Zn oxides read 0.45 to 0.75, and no oxide of Hf or Zr could be checked. Other temperatures are nearly unchecked, and the cold values can be much lower still, as Si₃N₄'s was at 100 K.", "cautions": ["Some of these results are doubtful; see the notes after them."], "at_300_k_w_per_m_k": 1.15, "along_x_y_and_z_at_300_k_w_per_m_k": [1.18, 1.07, 1.2], "by_temperature_w_per_m_k": {"100 K": 0.553, "150 K": 0.79, "200 K": 0.955, "250 K": 1.07, "300 K": 1.15, "400 K": 1.24, "500 K": 1.3, "600 K": 1.33}, "notes_on_the_results": {"cautions": ["In this cell, the Bragg reflections are near or over our limit for a glass, so there may be some crystalline order.", "In this cell, some interpolated modes away from Γ are imaginary, and are left out."]}}, "dielectric_response": {"method": "Perturbation theory in r²SCAN+rVV10 by our DFT code, on a shifted 2×2×2 mesh, with the ions' part from the harmonic modes at Γ. One soft mode can dominate that part in a cell.", "known_error": "These weren't themselves checked against measurements. In 356 oxide cells both constants were a median 2% above those of a method in VASP, whose static constant erred by about 25% against measured oxides. That one was 1.6 to 1.8 times too high for five of nine films with much La or Zr, and only 0.4 to 0.6 of the four highest measured constants, those of Nb₂O₅, SrTa₂O₆, LaLuO₃ and a bismuth borate.", "electronic_dielectric_constant": 4.9, "static_dielectric_constant": 29.1, "mean_born_charges_e": {"Ge": 3.96, "Hf": 4.88, "O": -2.59, "Zr": 5.27}}, "notes_on_the_results": {"remarks": ["1 of the 6 melts showed Bragg peaks at first, and ended amorphous only when cooled again, faster."]}, "run_times": ["r²SCAN+rVV10 relaxation, perturbation theory with a field and Allen–Feldman sums in our DFT code (99 atoms): 524 s on 16 vCPUs (AMD EPYC)."]}